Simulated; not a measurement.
{"formula": "Ge4SeS3", "space_group": "Pm", "property": "Seebeck coefficient against doping and temperature", "of": {"carriers": "holes"}, "method": {"name": "Boltzmann equation at a constant relaxation time, on HSE06's bands with spin–orbit coupling, as our own script fitted them to its levels and r²SCAN's", "program": "The DFT code and BoltzTraP2 26.3.1", "known_error": "In our tests on 16 doped crystals with gaps under 1 eV in r²SCAN, it missed 66 measured coefficients by 20 μV/K in the median, and nine in ten by under 70. Our checks add no k-points between the lines that a note describes, so a value can occasionally be off by several times what they show, above all where many bands cross near an edge, as in a supercell."}, "notes": ["Each mass is that of one parabolic band with as many holes and the same conductivity or Seebeck coefficient. Those are of the holes alone, and count the undoped crystal's own among them.", "While one sign of carrier conducts, the coefficient depends on how the relaxation time changes with energy, and not on its length. The second set of values has scattering in proportion to the density of states, which in doped crystals missed measurements by more, nearly always falling short, and sometimes had the wrong sign.", "Doping only moves the Fermi level in the static crystal's bands, which is crude at 10²¹ per cm³. Phonon drag and polarons are left out, and whether the crystal can be so doped or so heated isn't calculated."], "caution": "Some of these results are doubtful; see the notes after them.", "values": {"net_doping_per_cm3": [1e+18, 1e+19, 1e+20, 1e+21], "seebeck_coefficient_microvolt_per_K": {"300 K": [498, 306, 145, 60], "600 K": [626, 429, 244, 104], "900 K": [645, 498, 305, 136]}, "seebeck_coefficient_with_scattering_by_density_of_states_microvolt_per_K": {"300 K": [403, 214, 77, 34], "600 K": [527, 331, 155, 66], "900 K": [484, 406, 222, 96]}, "seebeck_coefficient_by_axis_microvolt_per_K": {"best conducting": {"300 K": [484, 292, 163, 66], "600 K": [650, 453, 266, 110], "900 K": [656, 516, 322, 143]}, "second": {"300 K": [514, 323, 126, 49], "600 K": [598, 402, 217, 91], "900 K": [629, 470, 280, 124]}, "third": {"300 K": [486, 295, 145, 55], "600 K": [620, 423, 240, 95], "900 K": [630, 488, 295, 123]}}, "conductivity_over_relaxation_time_1e18_per_ohm_m_s": {"300 K": [0.065, 0.64, 5.9, 48], "600 K": [0.056, 0.56, 5.4, 47], "900 K": [0.054, 0.51, 5.0, 46]}, "conductivity_over_relaxation_time_by_axis_1e18_per_ohm_m_s": {"best conducting": {"300 K": [0.1, 1.0, 8.7, 95], "600 K": [0.09, 0.9, 9.0, 93], "900 K": [0.096, 0.91, 9.1, 91]}, "second": {"300 K": [0.088, 0.87, 8.6, 46], "600 K": [0.075, 0.74, 6.8, 46], "900 K": [0.063, 0.6, 5.7, 44]}, "third": {"300 K": [0.005, 0.048, 0.41, 3.3], "600 K": [0.004, 0.04, 0.38, 3.2], "900 K": [0.0037, 0.035, 0.34, 3.0]}}, "undoped_seebeck_coefficient_microvolt_per_K": {"600 K": -91, "900 K": -61}, "undoped_seebeck_coefficient_with_scattering_by_density_of_states_microvolt_per_K": {"600 K": -479, "900 K": -390}, "undoped_seebeck_coefficient_by_axis_microvolt_per_K": {"best conducting": {"600 K": -223, "900 K": -103}, "second": {"600 K": 133, "900 K": 24}, "third": {"600 K": 85, "900 K": -143}}, "undoped_conductivity_over_relaxation_time_1e18_per_ohm_m_s": {"600 K": 0.00034, "900 K": 0.019}, "undoped_conductivity_over_relaxation_time_by_axis_1e18_per_ohm_m_s": {"best conducting": {"600 K": 0.00063, "900 K": 0.036}, "second": {"600 K": 0.00036, "900 K": 0.019}, "third": {"600 K": 2e-05, "900 K": 0.0013}}, "undoped_carriers_of_each_sign_per_cm3": {"600 K": 2600000000000000.0, "900 K": 1.6e+17}, "fermi_level_below_the_valence_band_top_eV": {"300 K": [-0.08, -0.01, 0.07, 0.24], "600 K": [-0.23, -0.11, 0.03, 0.23], "900 K": [-0.4, -0.23, -0.04, 0.21]}, "conductivity_mass_in_electron_masses": {"300 K": [0.43, 0.44, 0.48, 0.58], "600 K": [0.5, 0.5, 0.52, 0.59], "900 K": [0.55, 0.55, 0.56, 0.61]}, "seebeck_mass_in_electron_masses": {"300 K": [1.0, 1.1, 1.2, 2.0], "600 K": [1.4, 1.4, 1.5, 1.9], "900 K": [1.6, 1.6, 1.6, 1.8]}, "highest_power_factor_over_relaxation_time_1e10_W_per_m_K2_s": {"300 K": 17, "600 K": 52, "900 K": 86}, "doping_at_that_power_factor_per_cm3": {"300 K": 9e+20, "600 K": 8e+20, "900 K": 9e+20}, "seebeck_coefficient_at_that_power_factor_microvolt_per_K": {"300 K": 65, "600 K": 116, "900 K": 144}, "with_a_coefficient_of_at_least_100_microvolt_per_K": {"highest_power_factor_over_relaxation_time_1e10_W_per_m_K2_s": {"300 K": 14}, "doping_at_that_power_factor_per_cm3": {"300 K": 3e+20}, "seebeck_coefficient_at_that_power_factor_microvolt_per_K": {"300 K": 100}}, "gap_of_these_bands_eV": 1.05}, "structure": {"cell": {"a": 4.626, "b": 3.655, "c": 10.96, "beta": 90.07}, "sites": [["Ge", "1a", 0, 0, 0], ["Ge", "1a", 0.4955, 0, 0.3824], ["Ge", "1b", -0.0785, 0.5, 0.4843], ["Ge", "1b", 0.4126, 0.5, 0.8984], ["Se", "1a", 0.7201, 0, 0.8028], ["S", "1a", 0.2169, 0, 0.5641], ["S", "1b", 0.1998, 0.5, 0.3031], ["S", "1b", 0.6994, 0.5, 0.0768]], "relaxed_in": "r²SCAN+rVV10", "starting_structure": "a calculated one from the Open Quantum Materials Database"}, "ground_state": {"method": "r²SCAN+rVV10", "program": "dft", "energy_above_hull_meV_per_atom": 74, "magnetic_order": "none"}, "notes_on_the_results": {"notes": ["The bands are r²SCAN's, corrected by a fit to HSE06's own levels at 43 k-points. Near the edges the fit misses a point that is left out of it by about 4 meV, on average.", "The bands have a gap of 1.05 eV, against a gap of 0.80 eV in r²SCAN with spin–orbit coupling.", "Within 0.3 eV of their top, the valence bands have maxima at a point near k = (0.4, 0, 0.11) (2 valleys, in one spin–orbit branch), at a point near k = (0.4, 0, 0.08) (2 valleys, in one spin–orbit branch, 0.04 eV lower), at a point near k = (0, 0.21, 0) (2 valleys, in one spin–orbit branch, 0.08 eV lower), at a point near k = (0, 0.21, 0) (2 valleys, in one spin–orbit branch, 0.12 eV lower) and further off at other points. Here k is in the reciprocal axes of the conventional cell. Valleys with a barrier of under 15 meV between them count as one. Where the coupling parts the spins, a valley that is named for a point may lie beside it. Where two bands cross, the interpolation can make the crossing look like a valley.", "The sums count the calculated bands' states within 1.2 eV of the band edges, with BoltzTraP2's limit on the Fermi function's argument (fd._FD_XMAX) set to 60. For the second set, our script finds the mean squared velocity at each energy in bins of 0.005 meV, on up to eight randomly shifted k-meshes.", "BoltzTraP2 interpolated the bands from 2,044 k-points that symmetry leaves distinct, and misses further points near the edges by about 1 meV. The crystal's lattice planes lie up to 11.0 Å apart, so each k-point near a band edge was put on a line of 16 across the zone, at right angles to those planes. As a check, the sums were repeated with lines of half as many, and with a Fourier series that is smoother from one line to the next, each time with other random shifts. That changes the given tables of Seebeck coefficients and conductivities by 2% or less, with a coefficient's size taken as at least 86 μV/K and at most 500.", "The undoped crystal's own electrons and holes change the coefficient by 10 μV/K or more up to 10¹⁸ per cm³ at 900 K, and the second set's often at heavier doping and lower temperature too. Those values hang on the gap, and on giving electrons and holes the same relaxation time.", "The undoped values hang on the gap, and the coefficient above all on the assumption that electrons and holes have the same relaxation time. At 600 K they hold only for a perfect crystal, since a real one's defects can outnumber so few carriers. At 300 K so few carriers cross the gap that they aren't given.", "The values without an axis are for grains of all orientations side by side. In so low a symmetry the axes are the conductivity's principal ones, which are found anew at each doping and temperature. It can conduct under 5% as well along the third as it does at best, so the coefficient there is of little use, and a few carriers of the other sign can set it.", "The highest power factor is sought among the dopings of 10¹⁷ to 10²¹ per cm³ that give the coefficient the carriers' own sign, and leave the Fermi level within 0.5 eV of the gap. At 300 K its coefficient is under 100 μV/K in size, so the carriers' own conduction of heat would leave a poor thermoelectric.", "The remaining notes are on the crystal's structure and ground state.", "The crystal's relaxation moved far from the starting structure.", "At its size, the gap in r²SCAN+rVV10 is typically 20 to 40% too narrow, by our tests, and can be under half the real one."]}, "run_times": {"this_property": ["r²SCAN single point, 2 runs (8 atoms): 6 s (60 k-points) and 19 s (192 k-points) on 4 vCPUs.", "r²SCAN single point with band energies (8 atoms, 120 k-points, bands at 219 k-points): 14 s on 16 vCPUs (AMD EPYC).", "r²SCAN single point with band energies, 3 runs (8 atoms, 120 k-points): from 9 s (bands at 10 k-points) to 14 s (bands at 49 k-points) on 4 vCPUs (AMD EPYC), summing to 34 s.", "r²SCAN+SOC single point with band energies, 18 runs (8 atoms, 100 k-points): from 13 s (bands at 4 k-points) to 77 s (bands at 150 k-points) on 16 vCPUs, summing to 12 min.", "Gaussian-process model of a hybrid's correction to the bands, 3 runs: 4 to 5 s each on 4 vCPUs (Intel Xeon), summing to 13 s.", "HSE06+SOC single point with band energies, 2 runs (8 atoms, 30 k-points, light settings): 2.3 min (bands at 13 k-points) and 3.3 min (bands at 18 k-points) on 16 vCPUs (AMD EPYC).", "BoltzTraP2, band interpolation and Boltzmann transport (8 atoms, 14 bands, 2,044 irreducible k-points): 2.2 min on 16 vCPUs (AMD EPYC).", "BoltzTraP2, band interpolation and Boltzmann transport, 2 runs (8 atoms, 14 bands): 78 s (1,288 irreducible k-points) and 96 s (2,044 irreducible k-points) on 4 vCPUs (AMD EPYC).", "BoltzTraP2, band interpolation and search for valleys (8 atoms, 14 bands, 699 irreducible k-points): 35 s on 4 vCPUs (AMD EPYC).", "Together these used 5.8 vCPU-hours."]}}